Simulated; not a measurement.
{"formula": "La2MgMoO6", "space_group": "P2_1/c", "property": "band gap", "method": {"name": "HSE06, without phonons or spin–orbit coupling", "program": "dft", "known_error": "In our one test on a magnet of a 4d or 5d metal HSE06's gap was about 2 eV wider than the measured one, and in 44 magnetic insulators of 3d metals it missed by 0.7 eV on average."}, "notes": ["Whether the gap is direct is judged in the zone of the magnetic cell, which is twice as large as the crystal's primitive cell and folds its bands.", "An atomic sphere holds only a third to three quarters of a 4d or 5d ion's spin.", "The remaining notes are on the crystal's structure and ground state.", "The gap in r²SCAN+U may be too narrow, but a U on Mo or W can also open a gap in a crystal that is really a metal.", "r²SCAN+U can choose the wrong magnetic order, or give one to a crystal that really has none."], "caution": "Some of these results are doubtful; see the notes after them.", "structure": {"cell": {"a": 5.643, "b": 5.705, "c": 9.675, "beta": 125.12}, "sites": [["La", "4e", 0.2356, 0.0417, 0.7477], ["Mg", "2a", 0, 0, 0], ["Mo", "2d", 0.5, 0, 0.5], ["O", "4e", 0.1556, 0.2099, 0.4508], ["O", "4e", 0.25, 0.7159, 0.4536], ["O", "4e", 0.342, 0.0222, 0.2538]], "relaxed_in": "r²SCAN+U (U = 2.7 eV on Mo)", "starting_structure": "a calculated one from the Alexandria database"}, "values": {"band_gap_eV": 1.86, "gap_type": "indirect", "least_direct_gap_eV": 1.9, "sizes_of_the_largest_moments_within_atomic_spheres_μB": {"Mo": 1.04}}, "ground_state": {"method": "r²SCAN+U", "program": "dft", "energy_above_hull_meV_per_atom": 0, "band_gap_eV": 1.6, "magnetic_order": "antiferromagnetic"}, "notes_on_the_results": {"notes": ["HSE06 can hold up moments and open a false gap in a compound of a 4d or 5d metal that is really a metal, as many ruthenates and molybdates are."]}, "run_times": {"this_property": ["HSE06 single point with band energies, 2 runs (40 atoms, 18 k-points, bands at 7 k-points, spin-polarised): 2.3 to 2.5 min each on 32 vCPUs (AMD EPYC).", "PBEsol+U single point, 2 runs (40 atoms, 6 k-points, spin-polarised): 19 to 28 s each on 4 vCPUs (AMD EPYC).", "PBEsol+U search for the lowest filling of the orbitals (40 atoms, 6 k-points, spin-polarised, light settings): 4.8 min on 4 vCPUs (AMD EPYC).", "Together these used 2.9 vCPU-hours."]}}